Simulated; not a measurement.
{"formula": "CoSe", "space_group": "P4/nmm", "property": "one free layer's structure and bands, and the energy to peel it off the crystal", "method": {"name": "r²SCAN+rVV10", "program": "dft", "known_error": "Layers with moments or a Hubbard U are all but untested against measurement, and in our tests of r²SCAN+rVV10 on others its exfoliation energies lay within the wide scatter of measurements for three crystals and 35% under the one measurement for a fourth, and of gapless layers only graphene has been compared, whose work function it put 0.3 eV too low."}, "notes": ["The layer's values leave out spin–orbit coupling.", "The free layer keeps the order of spins that it has within the crystal, and no other was tried.", "r²SCAN can give a metal moments that the real one lacks, so the layer's may be false, and so may the bands that it has with them.", "The shortest contact between the crystal's layers is Se–Se.", "The layer was relaxed with about 14 Å of vacuum between its images, keeping its symmetry, and wasn't tested for distortions or unstable vibrations. Its cell is converged to about 0.3% by its stress, with any steps made between relaxations in fixed cells.", "The space group and the ground state are the bulk crystal's, as are the sizes of the errors in the later notes, though their warnings about the method hold for the layer too.", "The remaining notes are on the crystal's structure and ground state.", "Without a U, r²SCAN+rVV10 can turn an insulating sulfide or selenide with moments into a metal, as r²SCAN did GaV₄S₈ in our tests, though most such metals had no gap in HSE06 either.", "r²SCAN+rVV10 can give a metal moments that are too large, or that the real one lacks, and can choose the wrong order.", "r²SCAN puts the magnetic metals Cr, Fe and Co too low in energy beside many of their compounds, so this crystal's energy above the hull may be too high."], "caution": "The crystal's structure or ground state is in some doubt; see the notes after the results.", "values": {"exfoliation_energy_meV_per_Å2": 29.3, "exfoliation_energy_meV_per_atom": 99, "layer_band_gap_eV": 0.0, "layer_states_at_fermi_level_per_eV_per_atom": 0.8, "layer_work_function_eV": 4.8, "layer_magnetic_order": "antiferromagnetic", "layer_thickness_between_outermost_nuclei_Å": 2.92, "layer_strain_when_freed_percent": {"least": -0.3, "greatest": 0.1}, "layer_spacing_in_the_crystal_Å": 5.45, "shortest_contact_between_layers_Å": 3.63}, "structure": {"free_layer": {"layer_group_in_its_standard_setting": "p4/nmm", "cell": {"a": 5.188, "b": 5.188, "gamma": 90.0}, "columns": ["element", "x", "y", "height_Å", "moment_within_its_sphere_μB"], "atoms": [["Co", 0.25, 0.25, 0.0, 1.62], ["Co", 0.25, 0.75, 0.0, -1.62], ["Co", 0.75, 0.25, 0.0, 1.62], ["Co", 0.75, 0.75, 0.0, -1.62], ["Se", 0.0, 0.0, -1.461, 0.0], ["Se", 0.5, 0.5, -1.461, 0.0], ["Se", 0.0, 0.5, 1.461, 0.0], ["Se", 0.5, 0.0, 1.461, 0.0]], "relaxed_in": "r²SCAN+rVV10"}, "bulk_crystal": {"origin_choice": 2, "cell": {"a": 3.672, "c": 5.451}, "sites": [["Co", "2a", 0.75, 0.25, 0], ["Se", "2c", 0.25, 0.25, 0.2668]], "relaxed_in": "r²SCAN+rVV10", "starting_structure": "a calculated one from the Open Quantum Materials Database"}}, "ground_state": {"method": "r²SCAN+rVV10", "program": "dft", "energy_above_hull_meV_per_atom": 106, "magnetic_order": "antiferromagnetic"}, "notes_on_the_results": {"notes": ["The cell given is the layer's magnetic one, with 2 times the area of its chemical cell.", "The remaining notes are on the crystal's structure and ground state.", "Another structure of this formula, one built by analogy with a form of MnSe, in space group F-43m, lies 73 meV per atom below the crystal.", "Another structure of this formula, one from the Materials Project in space group P6_3/mmc, lies 40 meV per atom below the crystal."]}, "run_times": {"this_property": ["r²SCAN+rVV10 single point, 4 runs (8 atoms, spin-polarised): from 49 s (121 k-points, cell with vacuum) to 2.8 min (1,452 k-points) on 16 vCPUs (AMD EPYC), summing to 6.3 min.", "r²SCAN+rVV10 relaxation in a fixed cell, 4 runs (8 atoms, 121 k-points, spin-polarised, cell with vacuum): from 90 s (3 steps) to 1.9 min (4 steps) on 16 vCPUs (AMD EPYC), summing to 6.7 min.", "r²SCAN+rVV10 single point with band energies (8 atoms, 121 k-points, bands at 130 k-points, spin-polarised, cell with vacuum): 77 s on 16 vCPUs (AMD EPYC).", "Together these used 3.8 vCPU-hours."]}}